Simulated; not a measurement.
{"formula": "MgCd3O4", "space_group": "Pmmm", "property": "point defect", "of": {"defect": "interstitial Cd"}, "method": {"name": "DD-RSH-CAM supercell at one k-point, with the atoms held where r²SCAN left them after a search in PBEsol, and corrected for its size", "program": "VASP 6.6.1, with our DFT code for the band gap and the permittivities, and pydefect 0.10.1 for the correction"}, "notes": ["Charges from +2 to 0 were calculated, in a supercell of 80 atoms whose images lie 10.3 Å apart. There, at one mean-value k-point, away from Γ, VASP relaxed six defect structures with PBEsol, and then, with r²SCAN, the best at each charge that the defect held. A relaxation stops, often at its first step in the second functional, once it is predicted to gain under 4 meV more in the first or 8 meV in the second, and that gain is counted. One that runs out of steps may have up to 50 meV left. The size correction (after Kumagai and Oba) uses a static permittivity of 17 to 71 by axis.", "Only its likeliest places were calculated, so a lower one may have been missed. Only the nearest neighbours are listed, so longer bonds may be left out.", "The remaining notes are on the crystal's structure and ground state.", "The gap of an oxide of Zn, Cd, In or tetravalent Sn in r²SCAN is often half the real one."], "caution": "Some of these results are doubtful; see the notes after them.", "values": {"host_band_gap_eV": 2.08, "stable_charges": [2, 1, 0], "further_charges_may_be_stable": true, "transition_levels": [{"charges": "+2/+1", "above_valence_band_eV": 2.07, "below_conduction_band_eV": 0.01, "kind": "shallow donor"}, {"charges": "+1/0", "above_valence_band_eV": 2.08, "below_conduction_band_eV": 0.0, "kind": "shallow donor"}]}, "structure": {"cell": {"a": 3.233, "b": 4.614, "c": 6.56}, "sites": [["Mg", "1a", 0, 0, 0], ["Cd", "1c", 0, 0, 0.5], ["Cd", "2t", 0.5, 0.5, 0.2448], ["O", "1e", 0, 0.5, 0], ["O", "1g", 0, 0.5, 0.5], ["O", "2s", 0.5, 0, 0.2247]], "relaxed_in": "r²SCAN", "starting_structure": "a calculated one from the Open Quantum Materials Database"}, "ground_state": {"method": "r²SCAN", "program": "our DFT code", "energy_above_hull_meV_per_atom": 66, "magnetic_order": "none"}, "notes_on_the_results": {"notes": ["VASP then ran DD-RSH-CAM on two of the defect's structures and on the perfect cell, with the atoms held. Those are the states that were stable in r²SCAN or might become so, and the hybrid hasn't tested any other charge. The valence-band top is the perfect cell's highest level, moved by r²SCAN's step from its k-point to the true top, and the gap of 2.1 eV is DD-RSH-CAM's by our DFT code. DD-RSH-CAM's share of exact exchange falls from 100% at short range to 20% at long range, which is the inverse of the crystal's electronic permittivity, and is half way between at 0.3 Å.", "As the Fermi level rises through the gap, the defect's charge goes from +2 to +1, then 0. (+2/+1) is shallow: no deeper state of its electron was found, and a hydrogen-like model with a calculated band mass of 0.19 free-electron masses binds it by roughly 0.013 eV. (+1/0) is shallow: no deeper state of its electron was found, and a hydrogen-like model with a calculated band mass of 0.19 free-electron masses binds it by under 0.01 eV. No negative state was found to be stable in the gap.", "Counting from the valence-band top, the study from r²SCAN's energies, in HSE06's gap of 1.3 eV, has (+2/+1) shallow, about 0.013 eV from the conduction-band bottom by a hydrogen-like model; (+1/0) shallow, under 0.01 eV from the conduction-band bottom by a hydrogen-like model.", "At a charge of +2, it has 5 O at 2.17 to 2.65 Å and 1 Mg at 2.46 Å, and one Mg atom has moved 1.8 Å away from it.", "In DD-RSH-CAM some of the charge is in a band at a charge of +1, so that state is left out.", "No run was made at a negative charge, since the search stops where PBEsol shows no level of the defect's own for more electrons, so such a state isn't ruled out.", "These further numbers aren't settled. A state at a charge of +1 isn't counted, since some of the charge is in a band. If it is counted, then by DD-RSH-CAM's own states, at +2 and +1, (+2/+1) lies 0.35 eV inside the conduction band. The energy of so spread an electron depends on the cell. At its one k-point, the perfect crystal's lowest empty level lies 0.99 eV above the conduction-band bottom, and the electron gains up to 0.36 eV by exchange with itself.", "A shallow level's depth isn't the hybrid's own, since the model takes its mass and permittivity from the study in r²SCAN. In our tests on nine oxides of Zn, Cd or main-group metals, DD-RSH-CAM's gap was always wider than the measured one, by 0.7 eV on average. So this gap may be too wide, and levels may lie nearer one edge or both than is given.", "Another form of this crystal is 5 meV per atom lower, so this one may be unstable to a distortion that this supercell can't hold."], "on_the_method": {"known_error": "This sort of defect wasn't checked systematically, but donors' levels deeper than 0.1 eV were 0.4 eV from measured ones on average, and anion vacancies' 0.2 eV."}}, "run_times": {"this_property": ["Our DFT code, r²SCAN DFPT permittivity and Born charges with their ground state (8 atoms, 360 k-points, further k-points of its own for the field's response): 49 s on 16 vCPUs (AMD EPYC).", "Our DFT code, RPA@r²SCAN dielectric matrix at one q-point with its ground state (8 atoms, 4 k-points, 879 empty bands, 150 eV screening cutoff): 6 s on 4 vCPUs (AMD EPYC).", "Our DFT code, DD-RSH-CAM single point (8 atoms, 144 k-points): 59 s on 16 vCPUs (Intel Xeon).", "Our DFT code, DD-RSH-CAM's screened stand-in single point with band energies (8 atoms, 144 k-points, bands at 3 k-points): 2.4 min on 16 vCPUs (Intel Xeon).", "Our DFT code, r²SCAN single point (8 atoms, 96 k-points): 7 s on 4 vCPUs (Intel Xeon).", "Our DFT code, HSE06 single point with band energies (8 atoms, 144 k-points, bands at 3 k-points): 56 s on 16 vCPUs (Intel Xeon).", "Our DFT code, r²SCAN single point with band energies (8 atoms, 250 k-points, bands at 4 k-points): 12 s on 4 vCPUs (Intel Xeon).", "Our DFT code, r²SCAN DFPT Γ-point phonons, permittivity and Born charges with their ground state (8 atoms, 360 k-points, further k-points of its own for the field's response): 77 s on 16 vCPUs (Intel Xeon).", "Our DFT code, r²SCAN DFPT Γ-point phonons with their ground state (8 atoms, 1,540 k-points): 74 s on 16 vCPUs (Intel Xeon).", "pydefect, finite-size charge corrections, 7 runs: 2 to 3 s each on 4 vCPUs (AMD EPYC), summing to 17 s.", "Its runs, timed or not, include those on the perfect crystal, and the semilocal search for the defect's structures."]}}